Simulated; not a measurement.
{"formula": "Hf2ZrCo", "space_group": "Pnma", "property": "optical response and colour of a metal", "method": {"name": "r²SCAN", "program": "dft", "known_error": "In our tests on 21 metals, its reflectance near 633 nm missed the measured one by 4 percentage points in the median, but by 19 to 28 in copper, TiN and AuAl₂, and in an earlier test by 38 in VN."}, "notes": ["The spectrum is that of independent particles, without local fields or spin–orbit coupling. The free electrons' damping isn't calculated, but taken as 0.1 eV. The transitions between bands are smeared by 0.1 eV, and their lifetimes, which would smooth peaks and dips, are left out.", "A reflectance is a flat surface's at normal incidence, and the colour is that of its mirror reflection in daylight. They and ε are means over polarisations. The film is free-standing and has that mean ε, and the sunlight is AM1.5G. The sphere is far smaller than the wavelength, and a value for a range is a mean over photon energy.", "The lowest plasmon is taken as the first energy at which ε₁ rises through zero with an ε₂ under 2, or under 5 if that zero is sharp. The strongest peak of energy loss can lie far higher. Over 8 eV ε₁ often grazes zero, so the plasmon can be many eV wide, and another zero could have counted. Its energy hasn't been tested against measurement.", "The remaining notes are on the crystal's structure and ground state.", "r²SCAN puts the magnetic metals Cr, Fe and Co too low in energy beside many of their compounds, so one that has been made can seem unstable, most of all where that element is among its competing phases."], "values": {"unscreened_plasma_energy_of_free_electrons_eV": 2.1, "least_unscreened_plasma_energy_over_polarisations_eV": 1.88, "polarisation_of_plasmon_and_onset": "along b", "lowest_plasmon_eV": 16.6, "interband_onset_eV": null, "reflectance_percent": {"450 nm": 55, "550 nm": 55, "633 nm": 56, "650 nm": 57}, "permittivity_at_633_nm": {"ε1": -1.1, "ε2": 23}, "interband_ε2": {"0.5 eV": 81, "0.75 eV": 55, "1 eV": 44, "1.25 eV": 38, "1.5 eV": 32, "2 eV": 23, "3 eV": 15, "5 eV": 8.0}, "plasmonic_quality_−ε1/ε2_at_633_nm": 0.05, "colour_CIELAB": {"L*": 79, "a*": 0, "b*": 1, "C*": 1}, "sunlight_absorbed_by_an_opaque_piece_percent": 41, "daylight_through_a_10_nm_film_percent": 20, "width_of_hyperbolic_range_eV": 0.0, "absorption_of_a_small_sphere_in_water_um2_per_um3": {"400 to 700 nm": 14, "700 to 1350 nm": 4.3}, "mean_interband_ε2_from_800_to_2500_nm": 48}, "structure": {"cell": {"a": 6.128, "b": 8.957, "c": 5.716}, "sites": [["Hf", "8d", 0.183, 0.0624, 0.1673], ["Zr", "4c", 0.0326, 0.25, 0.6529], ["Co", "4c", 0.3853, 0.25, 0.4227]], "relaxed_in": "r²SCAN", "starting_structure": "a calculated one from the Alexandria database"}, "ground_state": {"method": "r²SCAN", "program": "dft", "energy_above_hull_meV_per_atom": 78, "magnetic_order": "none"}, "notes_on_the_results": {"notes": ["The free electrons' plasma energy is 2.10 eV (1.9 along a, 2.5 along b and 1.9 along c). The plasmon is given for light polarised along b, where the crystal conducts best. That polarisation's ε₁ first rises through zero at 0.85 eV, but with an ε₂ of 42 that is too damped to count as a plasmon. The lowest zero that is sharp, or has little loss, is the plasmon at 16.60 eV.", "For light polarised along b, the ε₂ of the transitions between bands is already over 1 at 0.3 eV, the lowest energy that is looked at, so no onset is given. A clear window, in which it stays under 1 just above the plasmon, is looked for only where the plasmon lies under 5 eV.", "At 633 nm, by axis, ε is −5.8 + 27i along a, 1.7 + 19i along b and 0.81 + 23i along c. Depending on the polarisation, it reflects 63% along a, 51% along b and 56% along c, a contrast of 12 points.", "The absorption of a small sphere of it in water has no strong, clear peak between 0.5 and 5 eV, but rises to 66 μm² per μm³ by 5 eV. The sphere's plasmon needs ε₁ near −3.5 and a small ε₂.", "From 1.09 eV to 2.54 eV, ε₁ is negative for one polarisation and positive for another, and that is the widest of several such stretches. But to count as hyperbolic it has to be larger in size than ε₂ in both, and no such range is 0.05 eV wide. Within that stretch it comes nearest at 2.12 eV, where ε is −5.3 + 23i along a, 3.5 + 19i along b and 1.5 + 22i along c.", "The remaining notes are on the crystal's structure and ground state.", "Another structure of this formula, one from Alexandria in space group Cmcm, lies 7 meV per atom below the crystal."]}, "run_times": {"this_property": ["r²SCAN single point with independent-particle optics (16 atoms, 192 k-points, 96-point k-mesh for the optics, 335 bands, k·p interpolation between the k-points): 6.0 min on 4 vCPUs (Intel Xeon)."]}}